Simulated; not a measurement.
{"formula": "C6H18Cl4P2Re", "space_group": "P2_1/c", "property": "Bader charges", "method": {"name": "r²SCAN+rVV10, with Bader's analysis of the density", "program": "our DFT code", "known_error": "In our tests on over 100 crystals, our DFT code's and VASP's mean charges of an element differed by 0.01 e in the median, and by about 0.3 e at most, in perchlorates, where our DFT code's match a calculation with all the electrons."}, "notes": ["Sites are numbered by element in the order of the structure's list, and are given only where an element's atoms differ by 0.05 e or more.", "A Bader charge is not an oxidation state: in a salt it's usually smaller, and in an alloy it also counts how the atoms share the space.", "Our own script averages the atoms' charges, and gives any maximum of the density on a bond between two like atoms of a non-metal or metalloid to those atoms.", "The values leave out spin–orbit coupling.", "The remaining notes are on the crystal's structure and ground state.", "Without a U, the gap in r²SCAN+rVV10 of a compound with moments on an open d shell can be several times too narrow.", "With spin–orbit coupling a gap in r²SCAN+rVV10 is usually too narrow, so it needn't be nearer the real one than the gap without.", "The magnetic orders were compared without spin–orbit coupling, which is strong on Re, and can change which is lowest.", "r²SCAN+rVV10 can choose the wrong magnetic order, or give one to a crystal that really has none."], "caution": "The crystal's structure or ground state is in some doubt; see the notes after the results.", "structure": {"cell": {"a": 6.497, "b": 8.425, "c": 13.117, "beta": 100.37}, "sites": [["Re", "2a", 0, 0, 0], ["C", "4e", 0.0027, 0.1284, 0.6344], ["C", "4e", 0.325, 0.1601, 0.2323], ["C", "4e", 0.3697, 0.1721, 0.5448], ["P", "4e", 0.1838, 0.2211, 0.1067], ["H", "4e", 0.095, 0.5922, 0.9384], ["H", "4e", 0.096, 0.6777, 0.8145], ["H", "4e", 0.089, 0.0267, 0.672], ["H", "4e", 0.2139, 0.1056, 0.2749], ["H", "4e", 0.2913, 0.1344, 0.4681], ["H", "4e", 0.3984, 0.2619, 0.2757], ["H", "4e", 0.4275, 0.0681, 0.5911], ["H", "4e", 0.4434, 0.073, 0.2217], ["H", "4e", 0.4992, 0.2499, 0.5357], ["Cl", "4e", 0.1855, 0.6951, 0.6072], ["Cl", "4e", 0.2514, 0.5044, 0.393]], "relaxed_in": "r²SCAN+rVV10", "starting_structure": "a measured one from the Crystallography Open Database"}, "values": {"mean_charges_e": {"Re": 1.57, "C": -0.7, "P": 1.84, "H": 0.07, "Cl": -0.56}, "charges_of_unlike_sites_e": {"H1": 0.06, "H2": 0.08, "H3": 0.07, "H4": 0.06, "H5": 0.05, "H6": 0.08, "H7": 0.05, "H8": 0.07, "H9": 0.1}, "mean_basin_volumes_Å3": {"Re": 14.3, "C": 12.6, "P": 10.4, "H": 6.6, "Cl": 30.6}}, "ground_state": {"method": "r²SCAN+rVV10", "program": "our DFT code", "energy_above_hull_meV_per_atom": 3, "magnetic_order": "ferromagnetic", "kind_of_order_is_decided_in_this_method": false}, "notes_on_the_results": {"notes": ["The remaining notes are on the crystal's structure and ground state.", "The magnetic order is undecided, since the lowest states are too close to rank with confidence.", "The gap depends on the order: in r²SCAN+rVV10 and on the same k-points, another state, with opposed spins and no net moment, has a gap that is 0.06 eV wider."]}, "run_times": {"this_property": ["Our DFT code, r²SCAN+rVV10 single point with Bader charges (62 atoms, 72 k-points, spin-polarised): 62 s on 16 vCPUs (AMD EPYC)."]}}